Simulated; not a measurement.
{"formula": "K2S", "space_group": "Fm-3m", "property": "spin–orbit splittings at the band edges", "method": {"name": "r²SCAN with spin–orbit coupling", "program": "dft", "known_error": "In our tests on 11 semiconductors with no atom heavier than tellurium, r²SCAN's split-off energies were typically 5% under the measured ones (in Carrier and Wei, arXiv:cond-mat/0403409), while its gaps are usually too narrow, and its spin splittings have had only one test against measurement (Sakano et al., arXiv:1205.3005)."}, "notes": ["The bands, and so the gap, were made self-consistent with spin–orbit coupling, with no atom moved.", "The crystal has an inversion, which with time reversal keeps every level twofold, so no band's spins are split.", "The remaining notes are on the crystal's structure and ground state.", "The gap in r²SCAN+rVV10 is typically 20 to 30% too narrow, by our tests."], "structure": {"cell": {"a": 7.358}, "sites": [["K", "8c", 0.25, 0.25, 0.25], ["S", "4a", 0, 0, 0]], "relaxed_in": "r²SCAN+rVV10", "starting_structure": "a measured one from the Crystallography Open Database"}, "values": {"r²SCAN_gap_without_the_coupling_eV": 2.8, "r²SCAN_gap_with_the_coupling_eV": 2.78, "valence_top_at": "X", "conduction_bottom_at": "Γ", "valence_spin_splitting_meV": 0, "valence_spin_splitting_coefficient_α_eV_Å": 0, "conduction_spin_splitting_meV": 0, "conduction_spin_splitting_coefficient_α_eV_Å": 0}, "ground_state": {"method": "r²SCAN+rVV10", "program": "dft", "energy_above_hull_meV_per_atom": 0, "magnetic_order": "none"}, "notes_on_the_results": {"notes": ["Without the coupling, neither edge is a threefold level that lies clear of the other bands, so no split-off energy is given."]}, "run_times": {"this_property": ["r²SCAN single point, 2 runs (3 atoms): 4 s (5×5×5 k-mesh) and 4 s (7×7×7 k-mesh) on 4 vCPUs (AMD EPYC).", "r²SCAN single point with band energies, 2 runs (3 atoms, 5×5×5 k-mesh): 4 s (bands at 30 k-points) and 4 s (bands at 5 k-points) on 4 vCPUs (AMD EPYC).", "r²SCAN+SOC single point with band energies (3 atoms, 5×5×5 k-mesh, with a search for the band edges over many further k-points): 5 s on 4 vCPUs (AMD EPYC).", "Together these used 84 vCPU-seconds."]}}